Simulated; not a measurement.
{"formula": "TiRuPtCu", "space_group": "Pmmm", "property": "orbital make-up of the electronic states", "method": {"name": "r²SCAN, with Löwdin's projections of the states", "program": "our DFT code", "known_error": "In our tests on 61 crystals, our DFT code and VASP agreed within 0.05 eV on a centre and 1 point on a share nine times in ten, but another choice of orbitals often changes a share by 10 to 60% of itself, and typically moves a centre by 0.1 eV, or by 0.3 for an early metal's d and 0.7 for a metal's p."}, "notes": ["Our DFT code projects the states on free atoms' orbitals, made orthogonal by Löwdin's method, and our own script averages over energy, so counts and shares are approximate.", "A shell's centre is the mean energy of the middle 80% of its filled states, over all its element's atoms, and its marks are the means around their 10% and 90% points. Its count includes its share of the bonds, so a formally empty shell has one too.", "Energies are from the Fermi level, and states are counted down to −12 eV, or −17 for Ti 3d. A shell may have gaps between its marks, so its centre is a mean and needn't be a level. Weight in a distant band can pull a mark far out, and the centre too.", "Densities of states are of both spins, and are converged to about 5%, except beside narrow peaks and in dips. Those at the Fermi level are averaged over about 0.1 eV, so beside a steep edge they take in its tail.", "The rest of the states lies in shells that aren't named, such as most elements' outer s, or in no orbital, as between the atoms. Most metals' empty p shells aren't projected on, so their neighbours' counts and shares take in part of that weight.", "These states are calculated without spin–orbit coupling, which would split Pt 5d.", "The remaining notes are on the crystal's structure and ground state.", "The magnetic orders were compared without spin–orbit coupling, which is strong on Ru, and can change which is lowest."], "caution": "The crystal's structure or ground state is in some doubt; see the notes after the results.", "values": {"filled_shells": {"Ti 3d": {"electrons_per_atom": 2.8, "centre_eV": -2.6, "lower_mark_eV": -5.3, "upper_mark_eV": -0.5}, "Ru 4d": {"electrons_per_atom": 7.5, "centre_eV": -2.28, "lower_mark_eV": -5.0, "upper_mark_eV": -0.4}, "Pt 5d": {"electrons_per_atom": 9.0, "centre_eV": -3.87, "lower_mark_eV": -5.4, "upper_mark_eV": -1.3}, "Cu 3d": {"electrons_per_atom": 9.6, "centre_eV": -2.99, "lower_mark_eV": -4.6, "upper_mark_eV": -1.6}}, "states_at_the_fermi_level_per_eV_per_atom": 0.69, "mean_states_per_eV_per_atom_in_ranges_from_the_fermi_level": {"−1.5 to 0 eV": 0.96, "−0.3 to 0 eV": 0.92, "0 to 0.3 eV": 0.52, "0 to 1.5 eV": 0.5}, "shares_at_the_fermi_level_percent": {"Ru 4d": 45, "Ti 3d": 16, "Pt 5d": 16, "Cu 3d": 11, "the rest": 12}, "states_at_the_fermi_level_per_eV_per_atom_of_its_element": {"Ti 3d": 0.45, "Ru 4d": 1.24, "Pt 5d": 0.44, "Cu 3d": 0.3}}, "structure": {"cell": {"a": 3.51, "b": 3.868, "c": 4.065}, "sites": [["Ti", "1a", 0, 0, 0], ["Ru", "1f", 0.5, 0.5, 0], ["Pt", "1d", 0.5, 0, 0.5], ["Cu", "1g", 0, 0.5, 0.5]], "relaxed_in": "r²SCAN", "starting_structure": "a calculated one from the Alexandria database"}, "ground_state": {"method": "r²SCAN", "program": "our DFT code", "energy_above_hull_meV_per_atom": 94, "magnetic_order": "ferromagnetic"}, "notes_on_the_results": {"notes": ["Within 1.5 eV of the Fermi level the density of states, per eV and atom and averaged over about 0.1 eV, is highest (1.09) at −1.20 eV. Within 1.5 eV of the Fermi level it is lowest (0.16) at +0.60 eV.", "The remaining notes are on the crystal's structure and ground state.", "DFT often gives a metal weak moments that the real one lacks, so this one's may not be real."]}, "run_times": {"this_property": ["Our DFT code, r²SCAN single point with density of states (4 atoms, 810 k-points, 5,168-point k-mesh for the density of states, spin-polarised): 14 s on 16 vCPUs (AMD EPYC)."]}}